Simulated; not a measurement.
{"property": "adsorption energy", "adsorbate": "Hf(NMe2)4", "adsorbate_name": "tetrakis(dimethylamido)hafnium", "adsorbate_formula": "C8H24HfN4", "surface": "TiN(111), with a full layer of O in the places of the next N, and H on one O in three", "series": ["Adsorption of compounds of Hf on TiN(111), with a full layer of O in the places of the next N, and H on one O in three, changing the ligands", "Adsorption of the compounds M(NMe2)4 on TiN(111), with a full layer of O in the places of the next N, and H on one O in three, changing the central atom M", "Adsorption of Hf(NMe2)4 on the metals, nitrides and oxides that meet in selective deposition, changing the surface", "Adsorption of Hf(NMe2)4 on TiN(111), changing how the surface is ended"], "definition": "The energy of the slab with one adsorbate, less those of the relaxed clean slab and the free adsorbate, so that a negative one means binding. It has no zero-point, thermal or spin–orbit term.", "method": "Plane-wave PAW DFT, with a dipole correction and Gaussian smearing of 0.2 eV, extrapolated to none. r²SCAN+rVV10 relaxed the slabs at a cutoff of 570 eV with a shifted 2×2 mesh, and their energies are single points with a shifted 3×3 mesh. rev-vdW-DF2 and vdW-DF2 each relaxed the lowest structure and its references again, with no search of its own (so a looser form may be lower in it) and with the slab scaled to its own lattice, at 510 eV (570 for vdW-DF2). The free adsorbate is in a box, at Γ with 0.01 eV of smearing, relaxed from a conformer that the learned potential OrbMol chose. The DFT code's cutoffs are the middle of a smooth edge, and its single points have its search for lower electronic states. The slab's runs have no spin.", "slab": "The slab was cut from the bulk crystal, with 7 atomic layers, of which 4 are Ti. The lowest 3 are held at the bulk's places. A held layer of O covers its back. Its pattern was then repeated in a wider cell. Its cell has 84 Ti, 63 N, 42 O and 7 H, and one adsorbate on one side, which is 0.62 per nm².", "search": "The learned potential PET-MAD with D3 and another learned potential proposed poses from 240 starts and 48 further moves. DFT took a few steps in 13 trials, and went on to relax 5. The search was for the whole molecule, and didn't look for its reactions, whose products may lie much lower. Starts were put in contact, so a barrier may lie between the gas and a structure here.", "known_errors": "This sort of face wasn't checked against measurements. On others r²SCAN+rVV10 mostly bound small adsorbates too strongly, with mean errors of 23% for atoms, radicals and CO on bare metals, 31% for other molecules there and 41% on bare conducting compounds. Against the RPA on its own structures, on Cu, Ru, Mo and TiN, r²SCAN+rVV10 bound molecules more strongly by 0.42 eV on average (44%, in 38 cases), and atoms and radicals by 0.45 eV (12%, in 17). rev-vdW-DF2 did so by 21% and 13%. In 70 random cases, two searches that were at least as thorough as this one differed by over 0.05 eV in five (by up to 1.2 eV, or about 50%), and in a sixth only one of them found a minimum with the molecule whole. So a lower structure is missed in a few per cent or more. In 25 cases, 1.3 to 2 times the area moved the energy by 0.02 eV on average (1%), and 0.19 at most. On ten metallic faces two more held layers moved CO's and O's energies by 0.06 eV on average (2%), and by 0.13 at most.", "notes": ["The full, ordered layer is an idealised ending."], "adsorption_energy_eV": {"r²SCAN+rVV10": -0.92, "rev-vdW-DF2": null, "vdW-DF2": -1.01}, "why_null": {"rev-vdW-DF2": "It didn't keep this form in that functional. It has become C8H25HfN4 (with H from the slab, with no bond to the surface). Within the slab 1 O–H bond opened."}, "agreement": "The 2 functionals agree on the sign. They span 0.09 eV, or 10% of r²SCAN+rVV10's value.", "lower_product_from_another_start": {"about": "So in r²SCAN+rVV10 the whole adsorbate is at best metastable. The barrier to this wasn't calculated and may be high, and other products may lie lower.", "binding": "It has become C8H27HfN4 (with H3 from the slab, bonded to the surface's O). Within the slab 3 O–H bonds opened.", "energy_from_the_same_zero_eV": {"r²SCAN+rVV10": -3.11, "rev-vdW-DF2": -2.78, "vdW-DF2": -2.47}}, "log10_of_the_desorption_rate_per_s": {"about": "Only an estimate, which takes the binding energy for the barrier. Its prefactor of 1e16 per second is assumed, and could be off by two or three powers of ten. Each 0.1 eV of error in the energy is about another, and r²SCAN+rVV10 mostly binds too strongly, so the true rate is probably higher, and may lie outside the range. A reaction may come first.", "150 °C": {"r²SCAN+rVV10": 5, "range_over_the_functionals": [4, 5]}, "300 °C": {"r²SCAN+rVV10": 8, "range_over_the_functionals": [7, 8]}}, "in_r²SCAN+rVV10": {"geometry": {"about": "A bond here is a distance within 0.4 Å of the sum of two covalent radii, or 0.3 Å with H.", "binding": "No atom of it is within bonding distance of the surface, and it has no ordinary hydrogen bond.", "pair_that_comes_nearest_to_a_bond_ang": {"adsorbate H to surface Ti": 3.23}, "height_of_its_lowest_C_over_the_outermost_O_ang": 2.84, "its_most_changed_bonds_free_and_adsorbed_ang": {"Hf–N": [[2.034, 2.051], [2.035, 2.023], [2.034, 2.04], [2.034, 2.032]], "C–H": [[1.092, 1.102], [1.096, 1.091], [1.092, 1.096], [1.092, 1.096]]}, "largest_move_in_the_slab_but_for_H_ang": {"O": 0.01}, "shortest_distance_to_its_periodic_images_ang": 6.67}, "parts_of_the_energy_eV": {"straining_the_slab": 0.01, "straining_the_adsorbate": 0.06, "joining_the_two_in_those_shapes": -0.99}, "rVV10's_term_within_the_whole_eV": -0.67, "bader_charges_e": {"net_on_the_adsorbate's_atoms": 0.02}, "dipole_of_the_free_adsorbate_debye": 0.01, "work_function_clean_and_covered_eV": [3.53, 3.67], "d_band_centre_of_the_clean_site_from_the_fermi_level_eV": {"Ti": 0.75}, "structure": {"about": "In Å, from the slab's nearest atom, with z along the outward normal.", "cell_ang": [[13.688, 0.0, 0.0], [-6.844, 11.855, 0.0], [0.0, 0.0, 34.0]], "adsorbate": ["Hf -2.49 -1.86 3.07", "C -4.10 0.55 2.07", "N -2.78 0.00 2.27", "C -1.75 0.97 1.98", "H -4.27 1.44 2.70", "H -4.28 0.84 1.03", "H -4.88 -0.18 2.34", "H -1.80 1.33 0.94", "H -0.75 0.54 2.15", "H -1.83 1.85 2.63", "C -2.93 -4.74 2.05", "N -3.52 -3.43 2.25", "C -4.95 -3.47 2.04", "H -3.12 -5.13 1.04", "H -1.84 -4.70 2.22", "H -3.33 -5.48 2.77", "H -5.40 -2.49 2.22", "H -5.45 -4.17 2.74", "H -5.22 -3.79 1.03", "C 0.03 -2.42 1.80", "N -0.51 -2.27 3.13", "C 0.48 -2.46 4.17", "H -0.75 -2.27 1.03", "H 0.47 -3.41 1.62", "H 0.83 -1.69 1.59", "H 0.02 -2.34 5.15", "H 0.93 -3.47 4.12", "H 1.30 -1.74 4.08", "C -3.29 -0.49 5.74", "N -3.18 -1.72 4.97", "C -3.67 -2.85 5.72", "H -2.94 0.36 5.15", "H -4.33 -0.29 6.03", "H -2.69 -0.53 6.66", "H -3.60 -3.77 5.13", "H -3.09 -3.01 6.65", "H -4.72 -2.73 6.02"], "nearest_atoms_of_the_slab": ["H 0.00 0.00 0.00", "O -3.89 -4.52 -1.09", "H -4.78 -1.72 0.00", "H -0.99 -5.07 0.00", "O -1.93 -2.26 -1.08", "O -2.91 0.56 -1.09", "O -5.84 1.12 -1.08", "O -6.82 -3.96 -1.08", "O -0.95 2.82 -1.08", "H -3.88 3.37 0.00", "O 1.00 -2.83 -1.08", "O -4.85 -1.70 -0.96", "O 0.02 0.00 -0.96", "O -0.96 -5.08 -0.97", "O -2.91 -7.34 -1.08", "H -5.84 -6.77 0.00", "Ti -2.66 -5.67 -2.11", "Ti -4.53 0.07 -2.10", "O -3.88 3.38 -0.96", "Ti -2.52 2.21 -2.11", "Ti -0.61 -3.31 -2.11", "Ti -5.50 -5.01 -2.11", "O 2.96 -0.57 -1.08", "Ti -1.68 -0.59 -2.10", "O -5.84 -6.78 -0.97", "Ti -3.50 -2.87 -2.10", "Ti -6.57 -2.29 -2.09", "Ti 0.36 1.77 -2.10"]}}, "as_the_other_functionals_relaxed_it": {"vdW-DF2": {"lattice_longer_by_percent": 2.5, "binding": "No atom of it is within bonding distance of the surface. It accepts 1 hydrogen bond.", "distance_from_its_Hf_to_H_ang": 3.33}}, "orbital_levels_from_the_vacuum_eV": {"about": "An empty level within 1.2 eV of the vacuum is left out.", "r²SCAN+rVV10": {"free_adsorbate": {"highest_filled": -4.74}}}, "runs_below": "They are those on the slab with its adsorbate, and any that ran out of memory. The references' had like inputs, and are left out with their warnings. The first steps were stopped after six on purpose, which the DFT code can call a failure.", "run_times": ["run in the DFT code that needed more memory, 3 runs: 73 to 372 s each on 8 vCPUs (AMD EPYC).", "relaxations with a learned potential, and not DFT (233 atoms): 117 s on one shared H100.", "search for poses with the learned potential PET-MAD-S 1.6.0 and D3 (233 atoms): 3,821 s on 16 vCPUs (Intel Xeon).", "r²SCAN+rVV10 first steps from several poses in the DFT code, 4 runs (233 atoms): 385 to 2,785 s each on 16 vCPUs (AMD EPYC).", "r²SCAN+rVV10 relaxation, 5 runs (233 atoms): 726 to 2,083 s each on 16 vCPUs (AMD EPYC).", "r²SCAN+rVV10 single point, 2 runs (233 atoms): 660 to 688 s each on 32 vCPUs (AMD EPYC).", "rev-vdW-DF2 relaxation, 2 runs (233 atoms): 1,145 to 2,252 s each on 16 vCPUs (AMD EPYC, Intel Xeon).", "rev-vdW-DF2 single point, 2 runs (233 atoms): 207 to 217 s each on 32 vCPUs (AMD EPYC).", "vdW-DF2 relaxation, 2 runs (233 atoms): 731 to 1,901 s each on 16 vCPUs (AMD EPYC).", "vdW-DF2 single point, 2 runs (233 atoms): 189 to 291 s each on 32 vCPUs (AMD EPYC, Intel Xeon)."]}